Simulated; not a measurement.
{"formula": "CaLa7Mn8O24", "space_group": "Pm-3m", "property": "band gap", "method": {"name": "HSE06, without phonons or spin–orbit coupling", "program": "dft", "known_error": "In our tests HSE06 and r²SCAN disagreed on which magnets are half-metals, as on Co₂MnSi and Co₂FeSi, and we have no test of one spin's gap against measurement."}, "notes": ["HSE06 exaggerates a metal's splitting of the spins, and can make a half-metal of one that really has no such gap, or no moments.", "The calculation keeps the crystal's symmetry, so it could miss a gap that needs orbitals or charges to order, or atoms to pair.", "The remaining notes are on the crystal's structure and ground state.", "The search of magnetic orders also led to another form, with space group P4/mmm and 11.83 Å³ per atom, which is 15 meV per atom lower.", "The crystal lies 38 meV per atom above another structure of this formula, one built by analogy with a form of CaLa₇Fe₈O₂₄, in space group Pm.", "r²SCAN+U can choose the wrong magnetic order, or give one to a crystal that really has none."], "caution": "The crystal's structure or ground state is in some doubt; see the notes after the results.", "structure": {"cell": {"a": 7.778}, "sites": [["Ca", "1a", 0, 0, 0], ["La", "1b", 0.5, 0.5, 0.5], ["La", "3c", 0, 0.5, 0.5], ["La", "3d", 0.5, 0, 0], ["Mn", "8g", 0.2491, 0.2491, 0.2491], ["O", "12i", 0, 0.2532, 0.2532], ["O", "12j", 0.5, 0.2507, 0.2507]], "relaxed_in": "r²SCAN+U (U = 1.7 eV on Mn)", "starting_structure": "a calculated one from the Open Quantum Materials Database"}, "values": {"band_gap_eV": 0.0, "gap_of_one_spin_eV": 4.72, "sizes_of_the_largest_moments_within_atomic_spheres_μB": {"Mn": 3.36}}, "ground_state": {"method": "r²SCAN+U", "program": "dft", "energy_above_hull_meV_per_atom": 38, "band_gap_eV": 0.0, "magnetic_order": "ferromagnetic", "kind_of_order_is_decided_in_this_method": false}, "notes_on_the_results": {"notes": ["It is a half-metal in HSE06: the minority spin has a gap of 4.72 eV, with the Fermi level about 3.0 eV above the gap's lower edge.", "In r²SCAN+U it is a half-metal too.", "The remaining notes are on the crystal's structure and ground state.", "The Mn ions lie on a symmetry axis and, by a rough count from the net moment, may have their d level partly filled, and no run started from a Jahn–Teller distortion that alternates from ion to ion. So r²SCAN+U could have missed a gap that needs such a distortion, or an order of the orbitals or charges.", "The crystal comes out as a metal with its U, which suits insulators: a U favours moments, and an order of charges or orbitals that would open a gap can be missed."]}, "run_times": {"this_property": ["HSE06 single point with band energies, 2 runs (40 atoms, 32 k-points, bands at 2 k-points, spin-polarised): 75 to 83 s each on 32 vCPUs (Intel Xeon).", "PBEsol+U single point, 6 runs (40 atoms, 2×2×2 k-mesh, spin-polarised): 17 s to 2.2 min each on 4 vCPUs (Intel Xeon), summing to 7.9 min.", "PBEsol+U search for the lowest filling of the orbitals (40 atoms, 2×2×2 k-mesh, spin-polarised, light settings): 5.8 min on 16 vCPUs (Intel Xeon).", "Together these used 3.5 vCPU-hours."]}}